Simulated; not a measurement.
{"formula": "Rb6BrCl2F3", "space_group": "C2/m", "property": "spin–orbit splittings at the band edges", "method": {"name": "r²SCAN with spin–orbit coupling", "program": "dft", "known_error": "In our tests on 11 semiconductors with no atom heavier than tellurium, r²SCAN's split-off energies were typically 5% under the measured ones (in Carrier and Wei, arXiv:cond-mat/0403409), while its gaps are usually too narrow, and its spin splittings have had only one test against measurement (Sakano et al., arXiv:1205.3005)."}, "notes": ["The bands, and so the gap, were made self-consistent with spin–orbit coupling, with no atom moved.", "The crystal has an inversion, which with time reversal keeps every level twofold, so no band's spins are split.", "The remaining notes are on the crystal's structure and ground state.", "The gap of a halide in r²SCAN+rVV10 is typically 25 to 35% too narrow, by our tests."], "values": {"r²SCAN_gap_without_the_coupling_eV": 5.04, "r²SCAN_gap_with_the_coupling_eV": 4.97, "valence_top_at": "Γ", "conduction_bottom_at": "Γ", "valence_spin_splitting_meV": 0, "valence_spin_splitting_coefficient_α_eV_Å": 0, "conduction_spin_splitting_meV": 0, "conduction_spin_splitting_coefficient_α_eV_Å": 0}, "structure": {"cell": {"a": 18.872, "b": 4.282, "c": 8.679, "beta": 104.36}, "sites": [["Rb", "4i", 0.1583, 0, 0.6056], ["Rb", "4i", 0.1789, 0, 0.063], ["Rb", "4i", 0.4902, 0, 0.2824], ["Br", "2a", 0, 0, 0], ["Cl", "4i", 0.3335, 0, 0.6661], ["F", "2c", 0, 0, 0.5], ["F", "4i", 0.3332, 0, 0.1686]], "relaxed_in": "r²SCAN+rVV10", "starting_structure": "a calculated one from the Alexandria database"}, "ground_state": {"method": "r²SCAN+rVV10", "program": "dft", "energy_above_hull_meV_per_atom": 44, "magnetic_order": "none"}, "notes_on_the_results": {"notes": ["Without the coupling, neither edge is a threefold level that lies clear of the other bands, so no split-off energy is given."]}, "run_times": {"this_property": ["r²SCAN single point, 2 runs (12 atoms): 10 s (36 k-points) and 21 s (135 k-points) on 4 vCPUs (Intel Xeon).", "r²SCAN single point with band energies (12 atoms, 36 k-points, bands at 64 k-points): 11 s on 16 vCPUs (Intel Xeon).", "r²SCAN single point with band energies (12 atoms, 36 k-points, bands at 6 k-points): 9 s on 4 vCPUs (Intel Xeon).", "r²SCAN+SOC single point with band energies (12 atoms, 36 k-points, with a search for the band edges over many further k-points): 14 s on 16 vCPUs (Intel Xeon).", "Together these used 9.3 vCPU-minutes."]}}